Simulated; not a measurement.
{"formula": "Ba11P10", "space_group": "Immm", "property": "spin–orbit splittings at the band edges", "method": {"name": "r²SCAN with spin–orbit coupling", "program": "dft", "known_error": "In our tests on 11 semiconductors with no atom heavier than tellurium, r²SCAN's split-off energies were typically 5% under the measured ones (in Carrier and Wei, arXiv:cond-mat/0403409), while its gaps are usually too narrow, and its spin splittings have had only one test against measurement (Sakano et al., arXiv:1205.3005)."}, "notes": ["The bands, and so the gap, were made self-consistent with spin–orbit coupling, with no atom moved.", "The crystal has an inversion, which with time reversal keeps every level twofold, so no band's spins are split.", "Coordinates of k are in the reciprocal axes of the conventional cell."], "caution": "The crystal's structure or ground state is in some doubt; see the notes after the results.", "structure": {"cell": {"a": 11.598, "b": 12.148, "c": 18.392}, "sites": [["Ba", "4i", 0, 0, 0.3532], ["Ba", "8l", 0, 0.2526, 0.1849], ["Ba", "8l", 0, 0.315, 0.3888], ["Ba", "8m", 0.2537, 0, 0.1959], ["Ba", "8m", 0.3214, 0, 0.4019], ["Ba", "8n", 0.1742, 0.16, 0], ["P", "4e", 0.4024, 0, 0], ["P", "4g", 0, 0.3465, 0], ["P", "4i", 0, 0, 0.1112], ["P", "4j", 0.5, 0, 0.26], ["P", "8n", 0.4074, 0.3765, 0], ["P", "16o", 0.2169, 0.2166, 0.3036]], "relaxed_in": "r²SCAN+rVV10", "starting_structure": "a guess, made by putting other elements into another crystal's structure, and relaxing or resizing it with learned potentials"}, "values": {"r²SCAN_gap_without_the_coupling_eV": 0.86, "r²SCAN_gap_with_the_coupling_eV": 0.86, "valence_top_at": "near k = (0.4, 0.01, 0.01)", "conduction_bottom_at": "zone-boundary point k = (0.5, 0.5, 0.5)", "valence_spin_splitting_meV": 0, "valence_spin_splitting_coefficient_α_eV_Å": 0, "conduction_spin_splitting_meV": 0, "conduction_spin_splitting_coefficient_α_eV_Å": 0}, "ground_state": {"method": "r²SCAN+rVV10", "program": "dft", "energy_above_hull_meV_per_atom": 16, "magnetic_order": "none"}, "notes_on_the_results": {"notes": ["Without the coupling, neither edge is a threefold level that lies clear of the other bands, so no split-off energy is given.", "The remaining notes are on the crystal's structure and ground state.", "Learned potentials relaxed some other structures of this formula and put them higher, and DFT didn't calculate them, so one may still be lower.", "At its size, the gap in r²SCAN+rVV10 is typically 20 to 40% too narrow, by our tests, and can be under half the real one."]}, "run_times": {"this_property": ["r²SCAN single point (42 atoms, 2×2×2 k-mesh): 46 s on 4 vCPUs (Intel Xeon).", "r²SCAN single point (42 atoms, 32 k-points): 20 s on 16 vCPUs (Intel Xeon).", "r²SCAN single point with band energies, 3 runs (42 atoms, 3×3×3 k-mesh): from 25 s (bands at 15 k-points) to 56 s (bands at 56 k-points) on 16 vCPUs (AMD EPYC), summing to 1.9 min.", "r²SCAN+SOC single point with band energies (42 atoms, 16 k-points, with a search for the band edges over many further k-points): 93 s on 16 vCPUs (AMD EPYC).", "Together these used 64 vCPU-minutes."]}}